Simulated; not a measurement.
{"formula": "LaSbS2Br2", "space_group": "P2_1/c", "property": "point defect", "of": {"defect": "La on Sb's site", "site": ["Sb", "4e", 0.2328, 0.0464, 0.9569]}, "method": {"name": "HSE06 supercell at one k-point, with the atoms held where r²SCAN+rVV10 left them after a search in PBEsol, and corrected for its size", "program": "VASP 6.6.1, with our DFT code for the band gap and the permittivities, and pydefect 0.10.1 for the correction"}, "notes": ["Charges from +2 to −2 were calculated, in a supercell of 96 atoms whose images lie 12.7 Å apart. There, at one mean-value k-point, away from Γ, VASP relaxed 18 defect structures with PBEsol, and then, with r²SCAN+rVV10, the best at each charge that the defect held. A relaxation stops, often at its first step in the second functional, once it is predicted to gain under 4 meV more in the first or 8 meV in the second, and that gain is counted. One that runs out of steps may have up to 50 meV left. The size correction (after Kumagai and Oba) uses a static permittivity of 9.7 to 13.4 by axis. Of two sites it is on the one that is lowest at a charge of 0, by 0.20 eV in PBEsol. Its other charges were started only there, and on another site its levels may differ.", "An electron that might trap itself beside it wasn't sought. This La has its usual valence at a charge of 0, so at −2 the last electrons may be trapped on the host's atoms beside it. This La has no valence electron left to give once the defect's charge is 0, so at +2 the further holes are on the host's atoms. Only the nearest neighbours are listed, so longer bonds may be left out.", "The remaining notes are on the crystal's structure and ground state.", "The gap in r²SCAN+rVV10 is typically 20 to 30% too narrow, by our tests."], "caution": "Some of these results are doubtful; see the notes after them.", "structure": {"cell": {"a": 8.796, "b": 9.226, "c": 17.235, "beta": 104.43}, "sites": [["La", "4e", 0.1125, 0.1307, 0.2354], ["La", "4e", 0.3775, 0.6239, 0.256], ["Sb", "4e", 0.2277, 0.6584, 0.9462], ["Sb", "4e", 0.2328, 0.0464, 0.9569], ["S", "4e", 0.0287, 0.6498, 0.4492], ["S", "4e", 0.1613, 0.6699, 0.8017], ["S", "4e", 0.1644, 0.0703, 0.8121], ["S", "4e", 0.4262, 0.6481, 0.4483], ["Br", "4e", 0.0532, 0.617, 0.1261], ["Br", "4e", 0.3375, 0.5668, 0.6573], ["Br", "4e", 0.3419, 0.1801, 0.6647], ["Br", "4e", 0.4223, 0.1208, 0.3685]], "relaxed_in": "r²SCAN+rVV10", "starting_structure": "a measured one from the Crystallography Open Database"}, "values": {"host_band_gap_eV": 2.99, "stable_charges": null, "transition_levels": [{"charges": "+2/0", "above_valence_band_eV": 0.98, "below_conduction_band_eV": 2.0}, {"charges": "0/-1", "above_valence_band_eV": null, "below_conduction_band_eV": null}]}, "ground_state": {"method": "r²SCAN+rVV10", "program": "our DFT code", "energy_above_hull_meV_per_atom": 0, "magnetic_order": "none"}, "notes_on_the_results": {"notes": ["VASP then ran HSE06 on six of the defect's structures and on the perfect cell, with the atoms held. Those are the states that were stable in r²SCAN or might become so, with any other spin that lay lowest in PBEsol but that neither of the two could hold, and the hybrid hasn't tested any other charge. The valence-band top is the perfect cell's highest level, moved by r²SCAN's step from its k-point to the true top, and the gap of 3.0 eV is HSE06's by our DFT code. These values leave out spin–orbit coupling, which narrows the ground state's gap by 0.07 eV.", "The study in r²SCAN has these doubts. At a charge of −1, but for the move of the conduction-band bottom to HSE06's, electrons are bound hardly more deeply than in the perfect crystal, if at all, and may lie on the host. So that charge isn't counted. Whether a charge more negative than 0 is stable isn't known, since that turns on an energy that this method can't give. The hybrid ran only on its structures, so a level beside a charge of −1 isn't settled here either.", "A charge of −2 isn't counted, since its last carriers are probably the band's own, which only so small a cell holds near the defect.", "As the Fermi level rises through the gap, the defect's charge seems to go from +2 to 0, then −1, then −2. (+2/0) lies 0.98 eV above the valence-band top and 2.00 eV below the conduction-band bottom. It takes more than one electron at once (negative U), and there the charge +1 lies 0.45 eV higher. (0/−1) isn't settled, and came out 2.79 eV above the valence-band top and 0.20 eV below the conduction-band bottom. (−1/−2) isn't settled, and came out 2.95 eV above the valence-band top and 0.04 eV below the conduction-band bottom.", "Counting from the valence-band top, the study from r²SCAN+rVV10's energies, in the same gap, has (+2/0) at 0.87 eV; (0/−1) at 2.65 eV. Not all of that study's levels are settled.", "At a charge of 0, it has 5 S at 2.71 to 3.07 Å and 3 Br at 3.35 to 3.45 Å, where Sb had 5 S at 2.43 to 3.27 Å and 1 Br at 3.50 Å, and lies 0.6 Å off the site. At a charge of −1, with one unpaired electron and 73% of the atoms' spin on two Sb, it has 5 S at 2.72 to 3.11 Å and 2 Br at 3.34 to 3.42 Å, where Sb had 5 S at 2.43 to 3.27 Å and 1 Br at 3.50 Å, and lies 0.5 Å off the site. At a charge of −2, it has 5 S at 2.74 to 3.13 Å and 2 Br at 3.18 to 3.40 Å, where Sb had 4 S at 2.43 to 3.27 Å and 1 Br at 3.50 Å, and lies 0.5 Å off the site. At a charge of +2, it has 5 S at 2.89 to 3.07 Å and 4 Br at 3.11 to 3.34 Å, where Sb had 4 S at 2.43 to 3.18 Å, and lies 1.1 Å off the site, and one S atom has moved 1.0 Å off its site, and two S have formed a bond of 2.09 Å.", "Where La has a partly filled d or f shell, its levels are less sure, since its structures and spins come from semilocal functionals, and a hybrid too can misplace such a shell. That near the conduction-band bottom, and at so high a charge, (−1/−2) may not lie in the gap at all, given the error of the correction for the cell's size.", "HSE06 often makes so wide a gap too narrow, by a few tenths of an eV or, in the widest, by over 2 eV, so levels may lie further from one edge or both than is given, and one just inside the true gap may be missed."], "on_the_method": {"known_error": "This sort of defect wasn't checked systematically, but donors' levels deeper than 0.1 eV were 0.3 eV from measured ones on average, and anion vacancies' 0.5 eV."}}, "run_times": {"this_property": ["Our DFT code, r²SCAN single point, 2 runs (48 atoms): 24 s (36 k-points) and 37 s (12 k-points) on 16 vCPUs.", "Our DFT code, r²SCAN single point with band energies, 2 runs (48 atoms, 12 k-points): 36 s (bands at 38 k-points) and 37 s (bands at 37 k-points) on 16 vCPUs (AMD EPYC).", "Our DFT code, HSE06 single point with band energies (48 atoms, 4 k-points, bands at 3 k-points): 15 min on 32 vCPUs (Intel Xeon).", "Our DFT code, r²SCAN single point with band energies (48 atoms, 16 k-points, bands at 4 k-points): 39 s on 16 vCPUs (Intel Xeon).", "Our DFT code, r²SCAN DFPT Γ-point phonons, permittivity and Born charges with their ground state (48 atoms, 12 k-points, further k-points of its own for the field's response): 15 min on 16 vCPUs (Intel Xeon).", "pydefect, finite-size charge corrections, 30 runs: 2 to 6 s each on 4 vCPUs (AMD EPYC), summing to 85 s.", "Its runs, timed or not, include those on the perfect crystal, and the semilocal search for the defect's structures."]}}